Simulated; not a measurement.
{"formula": "FeCoP", "space_group": "P-62m", "property": "magnetic ground state among collinear orders", "method": {"name": "r²SCAN", "program": "dft", "known_error": "On metals of V to Ni other than oxides and halides in our tests, it told rightly whether a magnet has a net moment or is an antiferromagnet in 82 of 96, made strong magnets' net moments 14% too large on average, and gave moments to 13 of 22 that have no magnetic order. Its competing phases and elements may have used any of our builds. Put on one zero, their energies agreed within 0.13 meV per atom in nine of ten, but about one magnetic run in fifty ended in another state."}, "notes": ["The moments are spins alone, and a site's is that within a sphere whose radius is about 0.4 of its atom's shortest bond.", "A label such as P1 counts that element's sites, in the structure's order.", "Moments that are too large can reverse the polarisation's sign, as they do in iron.", "r²SCAN puts the magnetic metals Cr, Fe and Co too low in energy beside many of their compounds, so one that has been made can seem unstable, most of all where that element is among its competing phases.", "In our tests r²SCAN made most magnetic metals' net moments too large, a few by over half. A weak moment can be several times too large, and even a large one may not be real."], "caution": "Some of these results are doubtful; see the notes after them.", "values": {"magnetic_order": "ferromagnetic", "kind_of_order_is_decided_in_this_method": false, "net_moment_μB_per_formula_unit": 2.22, "magnetisation_T": 0.8, "site_moments_μB": {"Fe": 2.24, "Co": 0.13, "P1": -0.06, "P2": -0.04}, "spin_polarisation_at_fermi_level_percent": -54, "list_of_orders": [{"order": "parallel spins", "energy_meV_per_magnetic_atom": 0}, {"order": "spins opposed in none of the Fe–Fe pairs at 3.01 Å, half at 3.44 Å and none at 3.95 Å", "energy_meV_per_magnetic_atom": 6.4}, {"order": "spins opposed in none of the Fe–Fe pairs at 3.01 Å, all at 3.44 Å and none at 3.95 Å", "energy_meV_per_magnetic_atom": 16.6}, {"order": "spins opposed in 1/3 of the Fe–Fe pairs at 3.01 Å, all at 3.44 Å and 2/3 at 3.95 Å", "energy_meV_per_magnetic_atom": 85}]}, "structure": {"cell": {"a": 5.699, "c": 3.44}, "sites": [["Fe", "3f", 0.4004, 0, 0], ["Co", "3g", 0.742, 0, 0.5], ["P", "1a", 0, 0, 0], ["P", "2d", "1/3", "2/3", 0.5]], "relaxed_in": "r²SCAN", "starting_structure": "a calculated one from the Open Quantum Materials Database"}, "ground_state": {"method": "r²SCAN", "program": "dft", "energy_above_hull_meV_per_atom": 15}, "notes_on_the_results": {"notes": ["By their coarse meshes of k-points, the list's energies can be several meV off.", "The polarisation is averaged over about 0.1 eV, and is negative since it favours the minority spin.", "The crystal lies 15 meV per atom above another structure of this formula, one from the Materials Project in space group Pnma.", "The magnetic order is undecided, since the lowest states are too close to rank with confidence. One of them has opposed spins and no net moment, and the values are for another.", "This is the lowest state found from 16 collinear starts. The list's distances and energies, per Fe, are from rougher runs with fewer k-points, on the structure relaxed from parallel spins. With the two compared states relaxed and with the full k-points, the best other state lies 4.0 meV per Fe higher. The list leaves out further states, from +125 up."]}}